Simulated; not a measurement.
{"formula": "LaAgMgFeO6", "space_group": "Pc", "property": "relaxed structure and formation energy", "method": {"name": "r²SCAN+U (U = 2.5 eV on Fe)", "program": "dft", "known_error": "On oxides and halides with a U in our tests, it missed measured formation enthalpies by 0.03 eV per atom and volumes by 1% on average. Its competing phases and elements may have used any of our builds. Put on one zero, their energies agreed within 0.13 meV per atom in nine of ten, but about one magnetic run in fifty ended in another state."}, "notes": ["A learned potential took the relaxation's first steps, and DFT finished it. No distortion of lower symmetry was looked for, except any that an order of spins or orbitals brings, so the crystal may be unstable against one.", "The hull is built from a list of measured and predicted phases of these elements, in the same method. Most of those were relaxed by a learned potential and then loosely by DFT, which in a few left the potential's cell as it was.", "The energies of the metals with a U, and of O₂, F₂ and Cl₂, each have a shift that is fitted to measured formation enthalpies.", "A label such as O1 counts that element's sites, in the structure's order.", "Our list of phases has no other structure of this formula, so none was compared.", "The relaxed crystal is itself among the listed phases, one from the Materials Project.", "Its gap is called direct or indirect in the zone of the magnetic cell, which is twice as large as the crystal's primitive cell and folds its bands.", "In our tests on oxides, the gap in r²SCAN with a U missed measured ones by 0.5 eV on average, and was about as often too wide as too narrow.", "r²SCAN+U can choose the wrong magnetic order, or give one to a crystal that really has none."], "caution": "Some of these results are doubtful; see the notes after them.", "structure": {"cell": {"a": 5.18, "b": 5.461, "c": 9.86, "beta": 120.49}, "sites": [["Ag", "2a", 0, 0.2448, 0], ["La", "2a", 0.2398, 0.1907, 0.7511], ["Mg", "2a", 0.8108, 0.3163, 0.2603], ["Fe", "2a", 0.5161, 0.2637, 0.5011], ["O", "2a", 0.1446, 0.0615, 0.439], ["O", "2a", 0.1967, 0.476, 0.9176], ["O", "2a", 0.4775, 0.2251, 0.3087], ["O", "2a", 0.6146, 0.3138, 0.7036], ["O", "2a", 0.7799, 0.0481, 0.0858], ["O", "2a", 0.8571, 0.4831, 0.5758]], "relaxed_in": "r²SCAN+U (U = 2.5 eV on Fe)", "before_relaxation": {"source": "a calculated one from the Materials Project", "space_group": "Pc", "cell": {"a": 5.234, "b": 5.526, "c": 10.001, "beta": 119.71}, "sites": [["Ag", "2a", 0, 0.2482, 0], ["La", "2a", 0.2339, 0.1865, 0.7496], ["Mg", "2a", 0.8098, 0.3176, 0.2605], ["Fe", "2a", 0.5155, 0.2607, 0.5019], ["O", "2a", 0.1446, 0.0605, 0.439], ["O", "2a", 0.193, 0.478, 0.9118], ["O", "2a", 0.484, 0.2151, 0.3109], ["O", "2a", 0.6041, 0.3181, 0.7032], ["O", "2a", 0.786, 0.0495, 0.0921], ["O", "2a", 0.8575, 0.4785, 0.5783]]}}, "values": {"formation_energy_eV_per_atom": -1.951, "energy_above_hull_meV_per_atom": 138, "band_gap_eV": 0.51, "gap_is_direct": false, "least_direct_gap_eV": 0.55, "density_g_per_cm3": 5.84, "volume_Å3_per_atom": 12.02, "magnetic_order": "antiferromagnetic", "kind_of_order_is_decided_in_this_method": true, "net_moment_μB_per_formula_unit": 0.0, "dimensions_of_bonding": 3, "is_polar": true, "nearest_neighbours_Å": {"Fe–O": 1.81, "Ag–O": 1.97, "Mg–O": 2.07, "La–O": 2.32}, "neighbours": {"Ag": "6 O (4 at 1.97 to 2.04 and 2 at 2.60 to 2.78 Å)", "La": "7 O (6 at 2.32 to 2.55 and 1 at 2.94 Å) [2 more O at 3.10 to 3.16 Å]", "Mg": "6 O at 2.07 to 2.24 Å [distorted MgO₆ trigonal prism]", "Fe": "6 O at 1.81 to 2.08 Å [FeO₆ octahedron, uneven bonds, angles 78 to 97°]", "O1": "1 Fe at 2.03 Å, 1 Ag at 2.04 Å, 1 Mg at 2.22 Å and 2 La at 2.55 and 2.94 Å", "O2, O5 and O6": "1 Fe at 1.94 to 2.08 Å, 1 Ag at 1.97 to 2.04 Å, 1 Mg at 2.13 to 2.24 Å and 1 La at 2.35 to 2.47 Å", "O3 and O4": "1 Fe at 1.81 to 1.82 Å, 1 Mg at 2.07 to 2.20 Å, 1 La at 2.32 to 2.51 Å and 1 Ag at 2.60 to 2.78 Å"}, "shortest_distances_of_other_pairs_Å": {"Ag–Mg": 3.15, "Mg–Fe": 3.19, "Ag–La": 3.19, "La–Fe": 3.27, "La–Mg": 3.52, "Ag–Fe": 3.68}, "lowest_mixture_of_other_formulas": [{"formula": "LaAg2O4", "space_group": "C2/c", "share_of_atoms": 0.35, "formation_energy_eV_per_atom": -1.573, "structure_is_by_analogy": true}, {"formula": "LaFeO3", "space_group": "Pnma", "share_of_atoms": 0.25, "formation_energy_eV_per_atom": -2.848, "structure_is_from": "the Materials Project"}, {"formula": "MgFe2O4", "space_group": "P4_122", "share_of_atoms": 0.175, "formation_energy_eV_per_atom": -2.111, "structure_is_from": "the Materials Project"}, {"formula": "MgO", "space_group": "Fm-3m", "share_of_atoms": 0.15, "formation_energy_eV_per_atom": -3.047, "structure_is_from": "the Materials Project"}, {"formula": "O2", "share_of_atoms": 0.075}], "energy_above_that_mixture_meV_per_atom": 138}, "notes_on_the_results": {"notes": ["Through its 6 O, Ag shares a face with 1 La, edges with 1 La and 2 Mg, and corners with 2 La, 2 Mg and 6 Fe. Through its 7 O, La shares a face with 1 Ag, edges with 1 Ag, 2 Mg and 3 Fe, and corners with 2 Ag, 2 La, 3 Mg and 1 Fe. Through its 6 O, Mg shares edges with 2 Ag, 2 La and 2 Fe, and corners with 2 Ag, 3 La and 2 Fe. Through its 6 O, Fe shares edges with 3 La and 2 Mg, and corners with 6 Ag, 1 La and 2 Mg.", "The formation energy is relative to fcc Ag, double hcp La, hcp Mg, Fe's fitted energy and O₂'s fitted energy.", "Occupations of the d shells' natural orbitals, out of 1 for each spin, with U = 2.5 eV on Fe: Fe, majority 1.00, 0.99 × 2, 0.97, 0.72 and minority 0.38, 0.28, 0.20, 0.17, 0.11.", "The electrons with a U may settle in several states, and this is the lowest that a search found in this cell."]}, "run_times": {"relaxation_and_ground_state": ["The learned potential PET-OMat, first guess at the structure, which DFT may not use (20 atoms): 7 s on 4 vCPUs (AMD EPYC).", "r²SCAN+U single point, 10 runs: from 18 s (20 atoms, 60 k-points, light settings) to 44 s (20 atoms, 36 k-points, spin-polarised) on 4 vCPUs (AMD EPYC), summing to 5.8 min.", "r²SCAN+U single point, 18 runs (spin-polarised): from 13 s (20 atoms, 60 k-points, light settings) to 56 s (40 atoms, 96 k-points) on 16 vCPUs (AMD EPYC), summing to 8.8 min.", "r²SCAN+U search for the lowest filling of the orbitals, 3 runs (spin-polarised, light settings): from 25 s (20 atoms, 12 k-points) to 32 s (40 atoms, 9 k-points) on 4 vCPUs (AMD EPYC), summing to 88 s.", "r²SCAN+U relaxation, 3 runs (spin-polarised): from 43 s (20 atoms, 72 k-points, 7 steps) to 85 s (40 atoms, 96 k-points, 5 steps) on 16 vCPUs (AMD EPYC), summing to 3.0 min.", "r²SCAN+U single point with band energies, 2 runs (40 atoms, 96 k-points, spin-polarised): 74 s (bands at 29 k-points) and 2.9 min (bands at 102 k-points) on 16 vCPUs (AMD EPYC).", "Together these used 4.7 vCPU-hours."]}}